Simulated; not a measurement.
{"formula": "InF", "space_group": "P6_3/m", "property": "spin–orbit splittings at the band edges", "method": {"name": "r²SCAN with spin–orbit coupling", "program": "dft", "known_error": "In our tests on 11 semiconductors with no atom heavier than tellurium, r²SCAN's split-off energies were typically 5% under the measured ones (in Carrier and Wei, arXiv:cond-mat/0403409), while its gaps are usually too narrow, and its spin splittings have had only one test against measurement (Sakano et al., arXiv:1205.3005)."}, "notes": ["The bands, and so the gap, were made self-consistent with spin–orbit coupling, with no atom moved.", "The crystal has an inversion, which with time reversal keeps every level twofold, so no band's spins are split.", "Coordinates of k are in the reciprocal axes of the conventional cell.", "The remaining notes are on the crystal's structure and ground state.", "The gap of a halide in r²SCAN+rVV10 is typically 25 to 35% too narrow, by our tests."], "caution": "The crystal's structure or ground state is in some doubt; see the notes after the results.", "structure": {"cell": {"a": 9.364, "c": 3.419}, "sites": [["In", "6h", 0.0929, 0.3831, 0.25], ["F", "6h", 0.5569, 0.1262, 0.25]], "relaxed_in": "r²SCAN+rVV10", "starting_structure": "a calculated one from the Alexandria database"}, "values": {"r²SCAN_gap_without_the_coupling_eV": 1.2, "r²SCAN_gap_with_the_coupling_eV": 1.18, "valence_top_at": "near k = (0, 0, 0.35)", "conduction_bottom_at": "near k = (0.5, 0, 0.45)", "valence_spin_splitting_meV": 0, "valence_spin_splitting_coefficient_α_eV_Å": 0, "conduction_spin_splitting_meV": 0, "conduction_spin_splitting_coefficient_α_eV_Å": 0}, "ground_state": {"method": "r²SCAN+rVV10", "program": "dft", "energy_above_hull_meV_per_atom": 125, "magnetic_order": "none"}, "notes_on_the_results": {"notes": ["Without the coupling, neither edge is a threefold level that lies clear of the other bands, so no split-off energy is given.", "The remaining notes are on the crystal's structure and ground state.", "Another structure of this formula, one built by analogy with a form of TlF, in space group Pbcm, lies 89 meV per atom below the crystal."]}, "run_times": {"this_property": ["r²SCAN single point, 2 runs (12 atoms): 8 s (63 k-points) and 17 s (176 k-points) on 4 vCPUs (Intel Xeon).", "r²SCAN single point with band energies, 4 runs (12 atoms, 63 k-points): from 16 s (bands at 21 k-points) to 28 s (bands at 43 k-points) on 4 vCPUs (Intel Xeon), summing to 92 s.", "r²SCAN+SOC single point with band energies (12 atoms, 63 k-points, with a search for the band edges over many further k-points): 9 s on 16 vCPUs (Intel Xeon).", "Together these used 10 vCPU-minutes."]}}